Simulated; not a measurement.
{"formula": "CrHf2S4", "space_group": "C2/m", "property": "Bader charges", "method": {"name": "r²SCAN, with Bader's analysis of the density", "program": "our DFT code", "known_error": "In our tests on over 100 crystals, our DFT code's and VASP's mean charges of an element differed by 0.01 e in the median, and by about 0.3 e at most, in perchlorates, where our DFT code's match a calculation with all the electrons."}, "notes": ["Sites are numbered by element in the order of the structure's list, and are given only where an element's atoms differ by 0.05 e or more.", "A Bader charge is not an oxidation state: in a salt it's usually smaller, and in an alloy it also counts how the atoms share the space.", "Our own script averages the atoms' charges, and gives any maximum of the density on a bond between two like atoms of a non-metal or metalloid to those atoms.", "Electrons between the atoms, as in an electride, count as an atom's unless the density has a maximum there.", "The values leave out spin–orbit coupling.", "The remaining notes are on the crystal's structure and ground state.", "Without a U, r²SCAN can turn an insulating sulfide or selenide with moments into a metal, as r²SCAN did GaV₄S₈ in our tests, though most such metals had no gap in HSE06 either.", "r²SCAN can give a metal moments that are too large, or that the real one lacks, and can choose the wrong order.", "r²SCAN puts the magnetic metals Cr, Fe and Co too low in energy beside many of their compounds, so this crystal's energy above the hull may be too high."], "structure": {"cell": {"a": 13.626, "b": 3.556, "c": 6.157, "beta": 116.59}, "sites": [["Cr", "2a", 0, 0, 0], ["Hf", "4i", 0.2575, 0, 0.2537], ["S", "4i", 0.1223, 0, 0.7983], ["S", "4i", 0.3738, 0, 0.7131]], "relaxed_in": "r²SCAN", "starting_structure": "a guess, made by putting other elements into a known structure and scaling its cell"}, "values": {"mean_charges_e": {"Cr": 1.15, "Hf": 1.99, "S": -1.29}, "charges_of_unlike_sites_e": {"S1": -1.24, "S2": -1.33}, "mean_basin_volumes_Å3": {"Cr": 11.2, "Hf": 12.7, "S": 24.2}}, "ground_state": {"method": "r²SCAN", "program": "our DFT code", "energy_above_hull_meV_per_atom": 27, "magnetic_order": "antiferromagnetic"}, "run_times": {"this_property": ["Our DFT code, r²SCAN single point with Bader charges (14 atoms, 324 k-points, spin-polarised): 78 s on 16 vCPUs (AMD EPYC)."]}}